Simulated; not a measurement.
{"formula": "Ba3SrN2F2", "space_group": "Cm", "property": "lattice thermal conductivity", "of": {"temperature_K": 300}, "method": {"name": "the phonons' Boltzmann equation with three-phonon, four-phonon and isotope scattering, and wave-like tunnelling between branches, on forces from r²SCAN", "program": "The DFT code, phono3py 4.13 and FourPhonon 1.3, with our own scripts for the force constants", "known_error": "In our tests near 300 K, some in PBEsol, crystals that were too anharmonic for this method or had imaginary modes came out at 0.3 to 4 times the measured value."}, "notes": ["Ba and Sr are ordered here on sites with like surroundings, over which a real sample may mix them at random. The conductivity is the ordered model's. Scattering by disorder is left out, so the disordered alloy's may be several times lower, above all where it mixes unlike masses.", "An element's sites are numbered in the order in which the structure lists them.", "Wavevectors q are in the reciprocal axes of the conventional cell.", "The remaining notes are on the crystal's structure and ground state.", "The gap in r²SCAN is typically 20 to 30% too narrow, by our tests."], "caution": "Some of these results are doubtful; see the notes after them.", "structure": {"cell": {"a": 13.252, "b": 3.918, "c": 6.832, "beta": 99.78}, "sites": [["Ba", "2a", 0, 0, 0], ["Ba", "2a", 0.2276, 0, 0.7363], ["Ba", "2a", 0.4973, 0, 0.4917], ["Sr", "2a", 0.7211, 0, 0.2358], ["N", "2a", 0.1115, 0, 0.3585], ["N", "2a", 0.6103, 0, 0.8665], ["F", "2a", 0.3428, 0, 0.1334], ["F", "2a", 0.8486, 0, 0.5698]], "relaxed_in": "r²SCAN", "starting_structure": "a calculated one, made by putting other elements into a structure from the Materials Project or the Crystallography Open Database and relaxing it with the learned potential PET-OMat"}, "values": {"conductivity_W_per_m_K": null}, "ground_state": {"method": "r²SCAN", "program": "dft", "energy_above_hull_meV_per_atom": 3, "magnetic_order": "none"}, "notes_on_the_results": {"notes": ["The conductivity isn't settled, since at 300 K the calculated widths of its phonons are on average 11.0% of their frequencies, and we trust this perturbation theory only up to 8%. Without four-phonon scattering, whose calculated rates are unsure once they are so high, the mean width would be 6.8%. The fitted force constants give no imaginary phonon.", "The solution itself came to 1.21 W/(m K), as a mean over directions. That and the figures below may be far off, and count as no values. In our tests, crystals that were too anharmonic mostly came out at 0.4 to 0.9 times their measured conductivities, but CuI at 4 times. The force constants were fitted to the forces in 178 randomly displaced supercells, with Born charges found by perturbation theory with r²SCAN.", "By direction, the solution came to 0.66 W/(m K) along a, 1.59 along b and 1.41 along c, and its principal values are 0.64, 1.41 and 1.59. The lowest lies 2° from the normal to b and c.", "The heat capacity is 1.78 MJ/(m³ K). In displacements as large as classical thermal motion's, the cubic forces are 20% of the harmonic ones. The strongest bonds set that figure, which says little of a loosely held atom. Over all the modes, most of which carry little heat, the phonons' widths are on average 11.0% of their frequencies, and would be 6.8% without four-phonon scattering. Four-phonon collisions make 15% of the scattering of those that carry the heat.", "Half of the heat is carried by phonons below 54 cm⁻¹, and nine tenths below 344, in a spectrum that reaches 456. Half is carried by free paths of over 3.1 nm, in modes that hold 3.8% of the heat capacity. Half is carried by phonons that are faster than 2.0 km/s, and half by those that live longer than 2.1 ps. These medians follow whichever modes still carry the heat, so more scattering can raise them. Those figures are of the mean over directions. In the worst one, half of the heat is carried by modes that hold 0.37% of the heat capacity, and the carriers' velocities have a median component that way of 1.4 km/s, and their lifetimes a median of 4.6 ps. In the best, those are 3.4%, 1.6 km/s and 1.7 ps.", "By frequency, in steps of 50 cm⁻¹ from zero, the shares of the heat are 46, 26, 4, 1, 2, 5, 6 and 7%, with 2% above 400. By branch, counted from the lowest at each wavevector, the first 6 carry 14, 23, 20, 4, 3 and 4%, and the other 18 together 32%.", "These are the 8 modes with the largest shares of the heat on this mesh of 1,350 wavevectors, each with its number of equivalent wavevectors, its frequency, speed and lifetime, and their joint share: branch 3 at q = (0, 1/15, 1/9), ×4, 33 cm⁻¹, 4.1 km/s, 8.6 ps, 1.9%; branch 3 at q = (0, 0, 1/9), ×2, 23 cm⁻¹, 4.1 km/s, 14 ps, 1.8%; branch 3 at q = (0, 1/15, 0), ×2, 24 cm⁻¹, 4.1 km/s, 13 ps, 1.7%; branch 3 at q = (1/5, 0, 0), ×2, 19 cm⁻¹, 3.7 km/s, 18 ps, 1.7%; branch 2 at q = (0, 0, 1/9), ×2, 12 cm⁻¹, 2.2 km/s, 37 ps, 1.4%; branch 2 at q = (1/5, 1/15, 0), ×4, 17 cm⁻¹, 2.1 km/s, 20 ps, 1.1%; branch 3 at q = (1/5, 0, −1/9), ×2, 26 cm⁻¹, 3.7 km/s, 9.7 ps, 0.9%; branch 1 at q = (1/5, 1/15, 0), ×4, 15 cm⁻¹, 2.1 km/s, 13 ps, 0.8%. The modes nearest Γ also stand for the longer waves that the mesh misses, so their shares, and those of the lowest frequencies, depend on the mesh.", "It would be 15% higher without four-phonon scattering, the same with one isotope of each element, and the same by relaxation times, which treat every collision as resisting the flow. Tunnelling between modes gives 29% of it, or 0.35 W/(m K), which is left out of the shares of the heat above. Our own correction for the longest sound waves, which phono3py's mesh samples poorly, gives 5% of the conductivity. In grains of 100 nm, whose walls scatter every phonon, it is 1.13 W/(m K), or 93% as much. That includes 0.35 W/(m K) of tunnelling, which was calculated again with the walls' scattering added to the modes' widths. Of the heat in those grains, tunnelling aside, half is carried below 60 cm⁻¹ and nine tenths below 351, and the lowest three branches carry 54%. With tunnelling, the conductivity within such a grain is 0.60 W/(m K) along a, 1.50 along b and 1.31 along c. Tunnelling isn't calculated again for the mean values without four-phonon scattering and with one isotope of each element, but is held at 0.35 W/(m K).", "By the fitted force constants, the lowest optical mode at Γ is 62 cm⁻¹, moving the atoms mostly along b, with 98% of its kinetic energy on Ba (56% on Ba1 and 42% on Ba2); and the lowest mode of the waves that double the cell, at the zone-boundary point q = (1, 0, 0), is 24 cm⁻¹, moving the atoms mostly along c, with 82% of its kinetic energy on Ba (37% on Ba1 and 24% on Ba3) and 10% on Sr. Under 40 cm⁻¹ the fit can be off by tens of cm⁻¹, and can hide a weak instability. A mode can be low because its atoms are heavy, so these shares needn't show which atom is held most loosely.", "At 300 K its phonons are strongly damped. Heat then also shifts their frequencies, which is left out, and can change the value by a third or more.", "A separate calculation of its harmonic spectrum, by frozen waves, found no imaginary mode at its own wavevectors."]}, "run_times": {"this_property": ["Drawing of randomly displaced supercells: 2 s on 4 vCPUs (AMD EPYC).", "r²SCAN single point, 100 runs: from 7 s (40 atoms, 2×2×2 k-mesh) to 23 s (40 atoms, 3×3×3 k-mesh) on 16 vCPUs, summing to 18 min.", "r²SCAN single point, 82 runs: from 13 s (24 atoms, 12 k-points) to 31 s (32 atoms, 12 k-points) on 4 vCPUs (AMD EPYC), summing to 29 min.", "r²SCAN DFPT permittivity and Born charges with their ground state (8 atoms, 128 k-points, further k-points of its own for the field's response): 20 s on 16 vCPUs (AMD EPYC).", "phono3py and FourPhonon, phonon Boltzmann transport with three-phonon scattering and randomly sampled four-phonon processes, after a fit of force constants to given forces (8 atoms, 1,350 three-phonon q-points): 7.8 min on 16 vCPUs (AMD EPYC).", "Together these used 8.9 vCPU-hours."]}}